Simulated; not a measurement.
{"formula": "La4RuGa3", "space_group": "Pmm2", "property": "orbital make-up of the electronic states", "method": {"name": "r²SCAN, with Löwdin's projections of the states", "program": "our DFT code", "known_error": "In our tests on 61 crystals, our DFT code and VASP agreed within 0.05 eV on a centre and 1 point on a share nine times in ten, but another choice of orbitals often changes a share by 10 to 60% of itself, and typically moves a centre by 0.1 eV, or by 0.3 for an early metal's d and 0.7 for a metal's p."}, "notes": ["Our DFT code projects the states on free atoms' orbitals, made orthogonal by Löwdin's method, and our own script averages over energy, so counts and shares are approximate.", "A shell's centre is the mean energy of the middle 80% of its filled states, over all its element's atoms, and its marks are the means around their 10% and 90% points. Its count includes its share of the bonds, so a formally empty shell has one too.", "Energies are from the Fermi level, and states are counted down to −12 eV, or −17 for La 5d, Ga 4s and Ga 4p. A shell may have gaps between its marks, so its centre is a mean and needn't be a level. Weight in a distant band can pull a mark far out, and the centre too.", "Densities of states are of both spins, and are converged to about 5%, except beside narrow peaks and in dips. Those at the Fermi level are averaged over about 0.1 eV, so beside a steep edge they take in its tail.", "The rest of the states lies in shells that aren't named, such as most elements' outer s, or in no orbital, as between the atoms. Most metals' empty p shells aren't projected on, so their neighbours' counts and shares take in part of that weight.", "The d shell of La is wide enough to take in part of the neighbours' states, so its weight in the filled states and at the Fermi level can be too high.", "The f shell of La is empty in the free atom, so its count is mixed in from other states, and its weight in the filled states and at the Fermi level depends much on the projection."], "caution": "The crystal's structure or ground state is in some doubt; see the notes after the results.", "values": {"filled_shells": {"La 5d": {"electrons_per_atom": 2.1, "centre_eV": -1.62, "lower_mark_eV": -5.0, "upper_mark_eV": -0.3}, "La 4f": {"electrons_per_atom": 0.2, "centre_eV": -1.31, "lower_mark_eV": -3.1, "upper_mark_eV": -0.2}, "Ru 4d": {"electrons_per_atom": 7.4, "centre_eV": -1.96, "lower_mark_eV": -2.7, "upper_mark_eV": -0.9}, "Ga 4s": {"electrons_per_atom": 1.1, "centre_eV": -5.97, "lower_mark_eV": -7.6, "upper_mark_eV": -3.3}, "Ga 4p": {"electrons_per_atom": 2.1, "centre_eV": -1.57, "lower_mark_eV": -4.8, "upper_mark_eV": -0.3}}, "states_at_the_fermi_level_per_eV_per_atom": 0.71, "mean_states_per_eV_per_atom_in_ranges_from_the_fermi_level": {"−1.5 to 0 eV": 0.93, "−0.3 to 0 eV": 0.83, "0 to 0.3 eV": 0.79, "0 to 1.5 eV": 0.83}, "shares_at_the_fermi_level_percent": {"La 5d": 51, "Ga 4p": 27, "Ru 4d": 7, "La 4f": 6, "Ga 4s": 1, "the rest": 8}, "states_at_the_fermi_level_per_eV_per_atom_of_its_element": {"La 5d": 0.73, "La 4f": 0.083, "Ru 4d": 0.38, "Ga 4s": 0.021, "Ga 4p": 0.52}}, "structure": {"cell": {"a": 4.223, "b": 4.589, "c": 10.964}, "sites": [["La", "1a", 0, 0, 0], ["La", "1b", 0, 0.5, 0.4671], ["La", "1c", 0.5, 0, 0.6932], ["La", "1d", 0.5, 0.5, 0.1913], ["Ru", "1a", 0, 0, 0.2215], ["Ga", "1b", 0, 0.5, 0.7643], ["Ga", "1c", 0.5, 0, 0.3864], ["Ga", "1d", 0.5, 0.5, 0.9026]], "relaxed_in": "r²SCAN", "starting_structure": "a calculated one from the Alexandria database"}, "ground_state": {"method": "r²SCAN", "program": "our DFT code", "energy_above_hull_meV_per_atom": 53, "magnetic_order": "ferromagnetic", "kind_of_order_is_decided_in_this_method": false}, "notes_on_the_results": {"notes": ["Within 1.5 eV of the Fermi level the density of states, per eV and atom and averaged over about 0.1 eV, is highest (1.22) at the upper end of that range. Within 1.5 eV of the Fermi level it is lowest (0.57) at +0.70 eV.", "The remaining notes are on the crystal's structure and ground state.", "The crystal's relaxation moved far from the starting structure.", "The magnetic order is undecided, since a rougher run with opposed spins, which are slight within the atomic spheres, ended near or below parallel spins and wasn't followed up. DFT often gives a metal weak moments that the real one lacks, so this one's may not be real."]}, "run_times": {"this_property": ["Our DFT code, r²SCAN single point with density of states (8 atoms, 288 k-points, 1,344-point k-mesh for the density of states, spin-polarised): 2.9 min on 16 vCPUs (AMD EPYC)."]}}